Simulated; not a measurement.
{"formula": "GaSnTaO6", "space_group": "P-31c", "property": "electric field gradients and quadrupole couplings", "method": {"name": "r²SCAN", "program": "dft", "known_error": "In our tests on 74 crystals, 83 quadrupole couplings of various elements lay typically 10% from the measured ones, and within 25% four times in five, though small ones can be far off."}, "notes": ["The gradients are for atoms at rest. Vzz is the tensor's principal value of largest size. A coupling is the size of eQVzz/h, for the isotope's tabulated quadrupole moment Q (Stone, IAEA, INDC(NDS)-0833, 2021).", "Spin–orbit coupling is left out, which can move the gradients at and beside Sn and Ta. In our tests it moved some heavy elements' by next to nothing, and Bi's in Bi₂Se₃ by over half.", "The remaining notes are on the crystal's structure and ground state.", "In a wide-gap oxide of Ti, V, Nb, Ta, Mo or W, the gap in r²SCAN is typically 0 to 15% below the measured edge of absorption, by our tests."], "values": {"sites": {"Ga": {"Vzz_1e21_V_per_m2": 0.85, "asymmetry": 0.0, "Vzz_axis": "along c", "isotope": "69Ga", "quadrupole_coupling_size_MHz": 3.51, "highest_NQR_line_MHz": 1.75}, "Sn": {"Vzz_1e21_V_per_m2": -0.44, "asymmetry": 0.0}, "Ta": {"Vzz_1e21_V_per_m2": 10.7, "asymmetry": 0.0, "isotope": "181Ta", "quadrupole_coupling_size_MHz": 821, "highest_NQR_line_MHz": 176}, "O": {"Vzz_1e21_V_per_m2": 7.59, "asymmetry": 0.75, "isotope": "17O", "quadrupole_coupling_size_MHz": 4.7, "highest_NQR_line_MHz": 1.29}}}, "structure": {"cell": {"a": 5.062, "c": 8.985}, "sites": [["Ga", "2c", "1/3", "2/3", 0.25], ["Sn", "2b", 0, 0, 0], ["Ta", "2d", "2/3", "1/3", 0.25], ["O", "12i", 0.0005, 0.3407, 0.6309]], "relaxed_in": "r²SCAN", "starting_structure": "a calculated one from the Alexandria database"}, "ground_state": {"method": "r²SCAN", "program": "dft", "energy_above_hull_meV_per_atom": 83, "magnetic_order": "none"}, "notes_on_the_results": {"notes": ["By Löwdin's projections, Ga's p orbital along the axis of Vzz holds 0.43 electrons, and the two across it 0.45 each on average. These counts move charge from anions to cations, so they compare only between sites with like neighbours, and to about 0.03 electron. In our tests an imbalance of under 0.2 electron followed the gradient poorly."]}, "run_times": {"this_property": ["r²SCAN single point with electric field gradients (18 atoms, 320 k-points): 14 s on 4 vCPUs (AMD EPYC).", "r²SCAN single point (18 atoms, 320 k-points): 12 s on 4 vCPUs (AMD EPYC).", "Together these used 1.7 vCPU-minutes."]}}